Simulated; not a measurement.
{"formula": "CsNpBr4", "space_group": "Cmcm", "property": "Mössbauer parameters", "of": {"nucleus": "237Np"}, "method": {"name": "r²SCAN", "program": "dft", "known_error": "In our tests its isomer shifts missed 6 measured ones by 6 mm/s on average, of a range of 92."}, "notes": ["The parameters are for atoms at rest. They are calculated with harder PAW data than usual. Velocities are for the γ ray of 59.54 keV. They are calculated without the U, on the structure and in the magnetic order that r²SCAN+U gave. The coupling is eQVzz, for the ground level's tabulated quadrupole moment Q of +3886 mb (Stone, IAEA, INDC(NDS)-0833, 2021).", "The isomer shift is against NpAl₂, from the density at the nucleus by a straight line that is fitted to the measured shifts of 6 sites. So few sites, of which only one is in a metal, make the known error itself unsure. The one of Np(VI) was missed by 16 mm/s when it was left out of the fit. We haven't compared this nucleus's calculated couplings with measured ones.", "Spin–orbit coupling is left out, which can move the gradients at and beside Np. In our tests it moved some heavy elements' by next to nothing, and Bi's in Bi₂Se₃ by over half.", "The gradients are those of the magnetic state, whose order, uneven filling of the orbitals or slight distortion can give a site a gradient or an asymmetry that the structure's symmetry forbids.", "The remaining notes are on the crystal's structure and ground state.", "The ground state's moments on neptunium are the spins alone, without the orbital moments that spin–orbit coupling brings. The real moments on neptunium, and their order, may be quite different, or they may vanish.", "r²SCAN+U can choose the wrong magnetic order, or give one to a crystal that really has none."], "caution": "The crystal's structure or ground state is in some doubt; see the notes after the results.", "values": {"sites": {"Np": {"isomer_shift_mm_per_s": 30, "quadrupole_coupling_mm_per_s": null}}}, "structure": {"cell": {"a": 5.9, "b": 21.546, "c": 8.342}, "sites": [["Cs", "4c", 0, 0.3345, 0.25], ["Np", "4c", 0, 0.0964, 0.25], ["Br", "4a", 0, 0, 0], ["Br", "4c", 0, 0.5906, 0.25], ["Br", "8f", 0, 0.1864, 0.0046]], "relaxed_in": "r²SCAN+U (U = 1 eV on Np)", "starting_structure": "a calculated one from the Alexandria database"}, "ground_state": {"method": "r²SCAN+U", "program": "dft", "energy_above_hull_meV_per_atom": 52, "magnetic_order": "antiferromagnetic"}, "notes_on_the_results": {"notes": ["At Np the calculation gives a quadrupole coupling eQVzz of +29.05 mm/s, from Vzz = +14.8 along a (towards a neighbouring Br) and η = 0.69, with Vzz in 10²¹ V/m².", "No quadrupole coupling is given as a value, since the f shell may be partly filled, and this calculation can't be relied on for which of its orbitals are filled.", "No hyperfine field is given, since at Np it usually comes mostly from the 5f electrons' orbital moment, which needs spin–orbit coupling.", "The remaining notes are on the crystal's structure and ground state.", "The electrons with a U may settle in several states, and this is the lowest that a search found in this cell."]}, "run_times": {"this_property": ["r²SCAN single point (12 atoms, 24 k-points, spin-polarised): 91 s on 4 vCPUs (Intel Xeon).", "r²SCAN single point (12 atoms, 80 k-points, spin-polarised): 66 s on 16 vCPUs (Intel Xeon).", "r²SCAN single point with electric field gradients (12 atoms, 80 k-points, spin-polarised, 800 eV cutoff): 3.6 min on 16 vCPUs (Intel Xeon).", "Together these used 82 vCPU-minutes."]}}